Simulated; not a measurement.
{"formula": "Tl2ReF6", "space_group": "P-3m1", "property": "band gap and magnetic moments under pressure", "method": {"name": "r²SCAN, from cells of slightly less and more volume with the shape and atoms relaxed, at 0 K", "program": "dft", "known_error": "In our tests of r²SCAN on nine mostly stiff crystals without moments, the gap's dE/d ln V was on average 1.0 eV from the measured one and its dE/dP 7 meV per GPa, though a soft crystal's error per GPa can be many times that, and those tests say nothing of a magnet's slopes."}, "notes": ["The slopes leave out spin–orbit coupling, which can change them.", "The remaining notes are on the crystal's structure and ground state.", "With spin–orbit coupling a gap in r²SCAN is usually too narrow, so it needn't be nearer the real one than the gap without.", "The magnetic orders were compared without spin–orbit coupling, which is strong on Re, and can change which is lowest.", "r²SCAN can choose the wrong magnetic order, or give one to a crystal that really has none."], "caution": "Some of these results are doubtful; see the notes after them.", "values": {"gap_slope_with_pressure_meV_per_GPa": -8.3, "gap_slope_with_log_volume_eV": 0.28, "least_direct_gap_slope_with_log_volume_eV": 0.19, "log_moment_slope_with_log_volume": 0.0, "hydrostatic_bulk_modulus_GPa": 33.5}, "structure": {"cell": {"a": 6.037, "c": 4.738}, "sites": [["Tl", "2d", "1/3", "2/3", 0.3005], ["Re", "1a", 0, 0, 0], ["F", "6i", 0.1579, 0.8421, 0.7755]], "relaxed_in": "r²SCAN", "starting_structure": "a calculated one, made by putting other elements into a structure from the Materials Project or the Crystallography Open Database and relaxing it with the learned potential PET-OMat"}, "ground_state": {"method": "r²SCAN", "program": "dft", "energy_above_hull_meV_per_atom": 0, "band_gap_eV": 2.61, "band_gap_with_spin_orbit_eV": 2.27, "magnetic_order": "antiferromagnetic"}, "notes_on_the_results": {"notes": ["With 2% less and more volume (steps of 0.02 in ln V), and the shape and atoms relaxed, in the same magnetic order, the pressure changes by +0.71 and −0.63 GPa, which is a bulk modulus of 33.5 GPa. Each 1% of volume changes a by 0.26% and c by 0.49%.", "The r²SCAN gap changes by −6 meV when squeezed and by +6 meV when stretched, so dE/d ln V is 0.28 eV and dE/dP is −8.3 meV per GPa.", "The least direct gap changes by −5 meV when squeezed and by +3 meV when stretched, so its dE/d ln V is 0.19 eV and its dE/dP is −5.6 meV per GPa.", "The integral of the spin density's size, which is 0.34 μB per atom, changes by +0.01% when squeezed and by 0.00% when stretched, so d ln m/d ln V is 0.00.", "A slope of under 1 eV in the volume is within the method's error, so even its sign is unsure.", "The remaining notes are on the crystal's structure and ground state.", "Without a U, the gap in r²SCAN of a compound with moments on an open d shell can be several times too narrow."]}, "run_times": {"this_property": ["r²SCAN relaxation in a fixed cell, 7 runs (18 atoms, 144 k-points, spin-polarised): from 15 s (1 step) to 53 s (4 steps) on 16 vCPUs (Intel Xeon), summing to 4.4 min.", "r²SCAN single point with band energies, 3 runs (18 atoms, 144 k-points, bands at 43 k-points, spin-polarised): 17 to 25 s each on 16 vCPUs (Intel Xeon), summing to 61 s.", "Together these used 87 vCPU-minutes."]}}